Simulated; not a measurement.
{"formula": "Sb2Te3", "space_group": "R-3m", "property": "a dopant's or impurity's charge states, levels and formation energy", "of": {"defect": "Ba on Sb's site"}, "series": ["Guests on Sb's site in Sb2Te3 (R-3m)", "Ba on Sb's site in different crystals"], "results": {"r²SCAN+rVV10": {"method": {"name": "r²SCAN+rVV10 supercell at one k-point, searched from several starting structures in PBEsol, corrected for its size, and set against HSE06's band edges, with the energies of the states that are stable or nearly so from a larger supercell of 95 atoms at four k-points", "program": "VASP 6.6.1 for the supercells and the alignment of the band edges, and our DFT code for the host's permittivities, gap in HSE06 and competing phases, with our own scripts for the search, the relaxations and the size correction", "known_error": "As it's run here, 23 levels of single acceptors were 0.20 eV from measured ones on average, or 48% of their mean depth, and mostly too deep. It gave no value for 1 more, which may be the harder ones. For impurities of all sorts it missed our pass mark in Ge, since it lacked over a fifth of the levels and it often mistook the change from one guest to another: 29 levels were 24% of the gap off on average, and mostly too high. The tests of the method as it's run here weren't blind: the calculation, and our rules for which values count, were refined after results on those cases had been seen, though nothing was fitted to them. With earlier builds and no larger supercell, a blind test missed our pass mark on 15 acceptors, whose depths were 0.20 eV from measured ones on average (75% of the mean depth), and mostly too large. Formation energies were checked only for 8 interstitial 3d metals in Si, and were 0.43 eV (16%) from measured ones on average, and mostly too low.", "formation_energies": "They are VASP's, all lowered by 0.03 eV, which is our DFT code's difference from it on single points at a charge of −1, each with its own elements. That is because VASP's PAW files here are lighter."}, "values": {"host_band_gap_in_HSE06_eV": 0.43, "stable_charges": [0, -1], "transition_levels": [{"charges": "0/-1", "rests_on": "a hydrogen-like model with r²SCAN's band mass", "above_valence_band_eV": 0.0, "below_conduction_band_eV": 0.43, "kind": "shallow acceptor"}], "formation_energy_with_fermi_level_at_valence_band_top_eV": {"0": 1.1, "-1": 1.11}, "formation_energy_with_fermi_level_in_mid_gap_eV": 0.89, "growth_for_these_energies": {"favours_the_defect": "most", "chemical_potentials_from_elements_at_0_K_eV": {"Ba": -4.0, "Sb": 0.0}, "in_equilibrium_with": ["solid BaSbTe₃ from the Materials Project"]}}, "bader_charges": {"method": "Bader's partition of r²SCAN+rVV10's density in our DFT code, on VASP's structures and spins, in units of e. They are usually much smaller than formal charges.", "by_the_cell's_charge": {"−1": {"guest": 1.33, "atom_that_it_replaces": 0.59, "nearest_neighbours": [{"element": "Te", "count": 6, "mean_charge": -0.59, "in_the_perfect_crystal": -0.42}]}}}, "second_code": {"method": "Our DFT code repeated the stable states in r²SCAN+rVV10 as single points on VASP's structures and spins, with its own PAW files and its own energies of the elements. It then searched each for a lower electronic state, with the spin free and the atoms held. The structures, the band edges, any change in a larger supercell and any hydrogen-like estimate are taken from the first calculation, so those aren't checked.", "formation_energy_from_the_elements_in_mid_gap": {"VASP_eV": -3.09, "dft_eV": -3.12, "difference_as_percent": -0.9}, "search_by_charge": {"−1": "It found no state more than 0.05 eV lower."}}}, "HSE06": {"method": {"name": "HSE06 supercell at one k-point, with the atoms relaxed from where r²SCAN+rVV10 left them after a search in PBEsol, and corrected for its size, with r²SCAN+rVV10's changes of energy in a larger supercell of 95 atoms at four k-points", "program": "Our DFT code, after the semilocal runs in VASP 6.6.1, with our own scripts for the search, the relaxations and the size correction", "known_error": "As it's run here, 22 levels of single acceptors were 0.12 eV from measured ones on average, or 29% of their mean depth. It gave no value for 2 more, which may be the harder ones. For impurities of all sorts it missed our pass mark in Ge, since it lacked over a fifth of the levels and it often mistook the change from one guest to another: 30 levels were 24% of the gap off on average, and mostly too high. The tests of the method as it's run here weren't blind: the calculation, and our rules for which values count, were refined after results on those cases had been seen, though nothing was fitted to them."}, "values": {"host_band_gap_eV": 0.47, "stable_charges": [0, -1], "transition_levels": [{"charges": "0/-1", "rests_on": "a hydrogen-like model with r²SCAN's band mass", "above_valence_band_eV": 0.0, "below_conduction_band_eV": 0.47, "kind": "shallow acceptor"}]}}, "DD-RSH-CAM": {"method": {"name": "DD-RSH-CAM supercell at one k-point, with the atoms relaxed from where r²SCAN+rVV10 left them after a search in PBEsol, and corrected for its size, with r²SCAN+rVV10's changes of energy in a larger supercell of 95 atoms at four k-points", "program": "Our DFT code, after the semilocal runs in VASP 6.6.1, with our own scripts for the search, the relaxations and the size correction", "known_error": "As it's run here, 20 levels of single acceptors were 0.53 eV from measured ones on average, or 122% of their mean depth, and mostly too deep. We count that as a miss. It gave no value for 4 more, which may be the harder ones. For impurities of all sorts it missed our pass mark in Ge, since it lacked over a fifth of the levels and it often mistook the change from one guest to another: 30 levels were 23% of the gap off on average, and mostly too high. The tests of the method as it's run here weren't blind: the calculation, and our rules for which values count, were refined after results on those cases had been seen, though nothing was fitted to them."}, "values": {"host_band_gap_eV": 0.28, "stable_charges": [0, -1], "transition_levels": [{"charges": "0/-1", "rests_on": "a hydrogen-like model with r²SCAN's band mass", "above_valence_band_eV": 0.0, "below_conduction_band_eV": 0.28, "kind": "shallow acceptor"}]}}}, "agreement": "The functionals r²SCAN+rVV10, HSE06 and DD-RSH-CAM agree that this defect can turn negative (an acceptor level), and that it is stable at a charge of 0 and −1. A level counts here however deep it is, and needn't dope the crystal. The one level that can be compared is (0/−1): r²SCAN+rVV10, HSE06 and DD-RSH-CAM make it shallow by the same hydrogen-like model, and differ by under 1% of the gap. These results aren't independent: the hybrids start from r²SCAN+rVV10's structures and spins, or from each other's, and try no other charge, and r²SCAN+rVV10 takes HSE06's band edges.", "formation_energy_from_the_elements_in_mid_gap": {"about": "The guest comes from its element at 0 K, and any atom that it replaces returns to its own, so no compound limits their chemical potentials. The Fermi level is in the middle of HSE06's gap, and each method has its own lowest charge there. The elements have r²SCAN's structures and magnetic orders in each method, but for weak moments and moves worth under 0.05 eV, and any change that r²SCAN found in a larger supercell is added in each. Unless it's noted otherwise, the r²SCAN and rev-vdW-DF2 values are VASP's, shifted by our DFT code's difference from it on single points in r²SCAN. The HSE06 value comes from the same code and supercells as its levels, with no dispersion forces. The rev-vdW-DF2 value comes from single points in VASP on r²SCAN's structures and spins, at each charge within 0.5 eV of the lowest in r²SCAN. HSE06's and rev-vdW-DF2's formation energies haven't been checked against measurements.", "r²SCAN+rVV10": {"program": "VASP, shifted towards our DFT code", "charge": -1, "energy_eV": -3.12}, "HSE06": {"program": "our DFT code", "charge": -1, "energy_eV": -3.07, "by_charge_with_fermi_level_at_valence_band_top_eV": {"−1": -2.83}}, "rev-vdW-DF2": {"program": "VASP, shifted towards our DFT code", "charge": -1, "energy_eV": -2.69}, "agreement": {"on_the_sign": "they agree", "spread_eV": 0.43, "spread_as_percent_of_the_mean_size": 15}}, "explaining_quantities": {"about": "These are for the first supercell, and the charges that came out stable, except those whose energy is only an estimate. Each functional relaxes from the last one's structure, and stops once it's predicted to gain under 8 meV more (16 in r²SCAN, after its first step), so distances may be a few hundredths of an Å off its own minimum, or still the last one's. One k-point can split bonds that should be equal, by as much as 6% for a soft centre in a narrow gap, and so a splitting of that size doesn't show a real distortion. A guest's move off its site may be false too. Orbitals are Kohn–Sham ones at the supercell's one k-point, which misses the band edges, and count from that functional's own valence-band top with no correction for the cell's charge, so they aren't transition levels. The nearest atoms needn't all be bonded.", "host_band_edges_on_r²SCAN+rVV10's_structure_with_the_mean_potentials_aligned": {"r²SCAN+rVV10": {"valence_band_top_eV": 0.0, "conduction_band_bottom_eV": 0.26}, "HSE06": {"valence_band_top_eV": -0.16, "conduction_band_bottom_eV": 0.27}}, "host_static_permittivity_in_r²SCAN_principal_values": [32.1, 232.4, 232.4], "r²SCAN+rVV10": {"moments_and_shares": "within VASP's atomic spheres", "nearest_atoms_of_the_replaced_atom_Å": {"Te": [2.98, 3.01, 3.02, 3.16, 3.17, 3.17]}, "by_charge": {"-1": {"no_atom_moved_in_this_functional": true, "nearest_atoms_Å": {"Te": [3.32, 3.33, 3.34, 3.35, 3.37, 3.38]}, "guest_off_its_site_Å": 0.12, "largest_move_of_a_host_atom_Å": 0.44, "the_cell's_moment_μB": 0, "highest_filled_orbital": {"eV": -0.27, "percent_on_the_guest": 0}, "lowest_empty_orbital": {"eV": 0.42, "percent_on_the_guest": 0}}}}, "HSE06": {"moments_and_shares": "Hirshfeld's and Voronoi's, in our DFT code", "nearest_atoms_of_the_replaced_atom_Å": {"Te": [2.97, 3.0, 3.0, 3.15, 3.16, 3.16]}, "by_charge": {"-1": {"nearest_atoms_Å": {"Te": [3.33, 3.35, 3.36, 3.36, 3.36, 3.38]}, "guest_off_its_site_Å": 0.14, "largest_move_of_a_host_atom_Å": 0.46, "the_cell's_moment_μB": 0, "highest_filled_orbital": {"eV": -0.26, "percent_on_the_guest": 1}, "lowest_empty_orbital": {"eV": 0.69, "percent_on_the_guest": 0}}}}, "DD-RSH-CAM": {"moments_and_shares": "Hirshfeld's and Voronoi's, in our DFT code", "nearest_atoms_of_the_replaced_atom_Å": {"Te": [2.97, 3.0, 3.01, 3.16, 3.17, 3.17]}, "by_charge": {"-1": {"nearest_atoms_Å": {"Te": [3.32, 3.34, 3.35, 3.35, 3.36, 3.38]}, "guest_off_its_site_Å": 0.14, "largest_move_of_a_host_atom_Å": 0.44, "the_cell's_moment_μB": 0, "highest_filled_orbital": {"eV": -0.27, "percent_on_the_guest": 1}, "lowest_empty_orbital": {"eV": 0.51, "percent_on_the_guest": 0}}}}}, "structure": {"host": {"relaxed_in": "r²SCAN+rVV10", "relaxed_by": "our DFT code", "cell": {"a": 4.286, "c": 30.922}, "sites": [["Sb", "6c", 0, 0, 0.3973], ["Te", "3a", 0, 0, 0], ["Te", "6c", 0, 0, 0.2145]], "starting_structure": "a measured one from the Crystallography Open Database"}, "defect_in_r²SCAN+rVV10": {"supercell_vectors_Å": [[10.716, -3.712, 0.0], [-4.286, 2.475, -10.307], [0.0, 14.849, 0.0]], "the_16_nearest_atoms_from_the_guest_by_charge_Å": {"-1": [["Te", 2.41, -1.41, 1.8], ["Te", -2.46, -1.39, 1.75], ["Te", -2.24, 1.27, -2.14], ["Te", 2.22, 1.26, -2.17], ["Te", -0.04, 2.87, 1.75], ["Te", -0.02, -2.58, -2.17], ["Sb", 2.11, 3.72, -0.11], ["Sb", -4.3, -0.05, -0.09], ["Sb", -2.14, 3.75, -0.06], ["Sb", 2.16, -3.74, -0.06], ["Sb", 4.32, -0.09, -0.01], ["Sb", -2.24, -3.73, -0.04], ["Sb", 0.0, 2.45, -4.06], ["Sb", 2.14, -1.26, -4.06], ["Sb", -2.15, -1.26, -4.09], ["Te", -2.16, 1.19, 4.49]]}}}, "notes": {"on all the methods": ["Charges from +1 to −1 were calculated, in a supercell of 50 atoms whose images lie 11.3 Å apart. There, at one mean-value k-point, away from Γ, VASP relaxed 19 defect structures with PBEsol, and then, with r²SCAN+rVV10, the best at each charge that the defect held. A relaxation stops, often at its first step in the second functional, once it is predicted to gain under 4 meV more in the first or 8 meV in the second (16 after its first step), and that gain is counted. One that runs out of steps may have up to 50 meV left. The size correction (after Kumagai and Oba) uses a static permittivity of 32 to over 200 by axis. Across a direct gap of only 0.29 eV that permittivity may be too large, and so the correction too small. It may also be unconverged. Of the structures in PBEsol, 4 began from random distortions, at a charge of −1. Where PBEsol left other forms near the best there, the lowest few were relaxed in r²SCAN+rVV10 too. That stage found no clearly lower state that is counted.", "Only the nearest neighbours are listed, so longer bonds may be left out.", "Every value leaves out spin–orbit coupling, which in r²SCAN+rVV10 narrows the host's gap by 0.16 eV (59%).", "The host was relaxed with its symmetry kept. On a coarser k-mesh that both codes took, VASP's gap with the supercell's PAW files differs from our DFT code's in HSE06 by −0.080 eV (−18.4%), and in DD-RSH-CAM by −0.078 eV (−27.9%). The conduction-band bottom is set by our DFT code's gap, so depths below it from VASP's cells would change by as much against VASP's own.", "DD-RSH-CAM's share of exact exchange comes from the electronic permittivity in r²SCAN, and wasn't made self-consistent. Fitted to the screening in the random-phase approximation on r²SCAN's bands, its inverse range is 1.18 Å⁻¹.", "Spin–orbit coupling closes the host's gap in r²SCAN, or nearly does, and may invert its bands, so that gap's change may understate how far the edges move.", "The search can still miss a lower structure. In 91 settled defects of a random sample, twelve further random starting structures at each charge that they held lowered the least energy at some Fermi level by over 0.1 eV in 11, in r²SCAN's first supercell. The median of those falls was 0.4 eV (17% of the gap), and the largest 1.9 eV. Counting unstable charges too, 27 of 424 states fell by over 0.1 eV. This record's values include no such further random structures.", "To scale any error here, 0.1 eV is 23% of this crystal's gap in HSE06. The tests and other runs of ours that the methods' notes cite mostly used earlier builds of the programs."], "on r²SCAN+rVV10": ["Aligned by the mean electrostatic potential, HSE06's valence-band top lies 0.16 eV below r²SCAN+rVV10's, and its conduction-band bottom 0.02 eV above r²SCAN+rVV10's, whose gap is 0.26 eV with the supercell's settings. Unless it is said below, a deep level stays put while those edges move, so its depth changes by that edge's shift.", "With r²SCAN+rVV10, VASP also relaxed the states that are stable or nearly so in a larger supercell, of 95 atoms whose images lie 14.9 Å apart, and corrected them likewise. That changed their energies by +0.08 eV at −1. In that cell they and the perfect crystal were last relaxed with four k-points in place of one, which by itself changed their energies by up to 0.17 eV. The results include those changes, while the structures are the first cell's. Any other charge takes the change of the nearest one that was repeated. Counting from the valence-band top, the first cell alone gave (0/−1) shallow, under 0.01 eV from the valence-band top by a hydrogen-like model.", "The level (0/−1) is shallow: no deeper state of its hole was found by a search that began in PBEsol, and a hydrogen-like model with a calculated band mass of 0.13 free-electron masses binds it by under 0.01 eV.", "At a charge of −1, it has 6 Te at 3.32 to 3.38 Å, where Sb had 6 Te at 3.00 to 3.17 Å.", "The chemical potentials rest on energies at 0 K in r²SCAN+rVV10, by our DFT code, of the elements, the host and any competing phases, each relaxed within its symmetry and searched for lower magnetic states in small cells. Those phases were picked from lists of known and predicted crystals by earlier calculations and learned potentials' estimates, so one may have been missed. Unmeasured cells that seem to be only the host with a little of the guest weren't counted.", "The formation energy depends only on the difference between the two chemical potentials, and other pairs may give the same."], "on HSE06": ["Our DFT code then relaxed the perfect cell and two of the defect's structures in HSE06, on the same lattice but without dispersion forces. The perfect cell's atoms moved by up to 0.03 Å, which gained 0.04 eV, and the defect's structures were given the same moves beforehand. The valence-band top and the gap of 0.47 eV are HSE06's by our DFT code for the crystal's own cell, whose atoms were relaxed likewise, but on a k-mesh and with its symmetry kept. That widened the gap by 0.04 eV.", "At each structure's end our DFT code searched for a lower electronic state, with the net spin free. The atoms were held in that search, so it can miss a state that is lower only once they have moved. For the states that count it found none more than 0.03 eV lower.", "With r²SCAN+rVV10, VASP also relaxed the states that are stable or nearly so in a larger supercell, of 95 atoms whose images lie 14.9 Å apart, and corrected them likewise. That changed their energies by +0.08 eV at −1. In that cell they and the perfect crystal were last relaxed with four k-points in place of one, which by itself changed their energies by up to 0.17 eV. HSE06 wasn't run in that cell, and its energies at those charges are given the same changes. Any other charge takes the change of the nearest one that was repeated.", "As the Fermi level rises through the gap, the defect's charge goes from 0 to −1. (0/−1) is shallow: no deeper state of its hole was found, and a hydrogen-like model with a calculated band mass of 0.13 free-electron masses binds it by under 0.01 eV. No positive state was found to be stable in the gap.", "Counting from the valence-band top, the study from r²SCAN+rVV10's energies, in HSE06's gap of 0.43 eV on r²SCAN's structure, has (0/−1) shallow, under 0.01 eV from the valence-band top by a hydrogen-like model.", "At a charge of −1, it has 6 Te at 3.33 to 3.38 Å, where Sb had 6 Te at 2.99 to 3.16 Å.", "In HSE06 some of the charge is in a band at a charge of 0, so that state is left out.", "The defect's own relaxation in HSE06 gained 0.02 eV at −1.", "These further numbers aren't settled. A state at a charge of 0 isn't counted, since some of the charge is in a band. If it is counted, then by HSE06's own states, at 0 and −1, (0/−1) lies 0.15 eV inside the valence band. The energy of so spread a hole depends on the cell. At its one k-point, the perfect crystal's highest filled level lies 0.29 eV below the valence-band top, and the hole gains up to 0.08 eV by exchange with itself.", "A shallow level's depth isn't the hybrid's own, since the model takes the mass and permittivity that the study in r²SCAN used."], "on DD-RSH-CAM": ["Our DFT code then relaxed the perfect cell and two of the defect's structures in DD-RSH-CAM, on the same lattice but without dispersion forces. The perfect cell's atoms moved by up to 0.01 Å, which gained 0.00 eV, and the defect's structures were given the same moves beforehand. The valence-band top and the gap of 0.28 eV are DD-RSH-CAM's by our DFT code for the crystal's own cell, whose atoms were relaxed likewise, but on a k-mesh and with its symmetry kept. That hardly changed the gap. DD-RSH-CAM's share of exact exchange falls from 100% at short range to 3% at long range, which is the inverse of the crystal's electronic permittivity, and is half way between at 0.4 Å.", "At each structure's end our DFT code searched for a lower electronic state, with the net spin free. The atoms were held in that search, so it can miss a state that is lower only once they have moved. For the states that count it found none more than 0.03 eV lower.", "With r²SCAN+rVV10, VASP also relaxed the states that are stable or nearly so in a larger supercell, of 95 atoms whose images lie 14.9 Å apart, and corrected them likewise. That changed their energies by +0.08 eV at −1. In that cell they and the perfect crystal were last relaxed with four k-points in place of one, which by itself changed their energies by up to 0.17 eV. DD-RSH-CAM wasn't run in that cell, and its energies at those charges are given the same changes. Any other charge takes the change of the nearest one that was repeated.", "As the Fermi level rises through the gap, the defect's charge goes from 0 to −1. (0/−1) is shallow: no deeper state of its hole was found, and a hydrogen-like model with a calculated band mass of 0.13 free-electron masses binds it by under 0.01 eV. No positive state was found to be stable in the gap.", "Counting from the valence-band top, the study from r²SCAN+rVV10's energies, in HSE06's gap of 0.4 eV, has (0/−1) shallow, under 0.01 eV from the valence-band top by a hydrogen-like model.", "At a charge of −1, it has 6 Te at 3.32 to 3.38 Å, where Sb had 6 Te at 2.99 to 3.17 Å.", "In DD-RSH-CAM some of the charge is in a band at a charge of 0, so that state is left out.", "The defect's own relaxation in DD-RSH-CAM gained 0.01 eV at −1.", "These further numbers aren't settled. A state at a charge of 0 isn't counted, since some of the charge is in a band. If it is counted, then by DD-RSH-CAM's own states, at 0 and −1, (0/−1) lies 0.20 eV inside the valence band. The energy of so spread a hole depends on the cell. At its one k-point, the perfect crystal's highest filled level lies 0.30 eV below the valence-band top, and the hole gains up to 0.05 eV by exchange with itself.", "A shallow level's depth isn't the hybrid's own, since the model takes the mass and permittivity that the study in r²SCAN used."]}, "run_times": ["HSE06 single point, with a search for lower states, in our DFT code (50 atoms): 193 s on 8 vCPUs (AMD EPYC).", "HSE06 relaxation, with a search for lower states, in our DFT code, 3 runs (50 atoms): 161 to 550 s each on 8 vCPUs (AMD EPYC, Intel Xeon).", "HSE06 band edges of the host in our DFT code (5 atoms): 8 s on 16 vCPUs (AMD EPYC).", "HSE06 relaxation of the host's own cell in our DFT code (5 atoms): 22 s on 8 vCPUs (Intel Xeon).", "HSE06 band edges of the host in our DFT code (5 atoms): 18 s on 8 vCPUs (Intel Xeon).", "DD-RSH-CAM single point, with a search for lower states, in our DFT code (50 atoms): 222 s on 8 vCPUs (AMD EPYC).", "DD-RSH-CAM relaxation, with a search for lower states, in our DFT code, 3 runs (50 atoms): 157 to 432 s each on 8 vCPUs (AMD EPYC).", "DD-RSH-CAM band edges of the host in our DFT code (5 atoms): 7 s on 16 vCPUs (AMD EPYC).", "DD-RSH-CAM relaxation of the host's own cell in our DFT code (5 atoms): 43 s on 8 vCPUs (Intel Xeon).", "DD-RSH-CAM band edges of the host in our DFT code (5 atoms): 16 s on 8 vCPUs (AMD EPYC).", "HSE06 single point of a reference in our DFT code, 2 runs (1 to 2 atoms): 9 to 18 s each on 8 vCPUs (AMD EPYC).", "r²SCAN+rVV10 single point, with a search for lower states, in our DFT code, 2 runs (50 atoms): 55 to 97 s each on 8 vCPUs (Intel Xeon).", "r²SCAN+rVV10 single point of a reference in our DFT code, 2 runs (1 to 2 atoms): 4 to 5 s each on 8 vCPUs (AMD EPYC)."]}